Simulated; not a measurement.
{"formula": "PdSn(BO3)2", "space_group": "P-1", "property": "Mössbauer parameters", "of": {"nucleus": "119Sn"}, "method": {"name": "r²SCAN", "program": "dft", "known_error": "In our tests its isomer shifts missed 27 measured ones by 0.12 mm/s on average, and its splittings were typically a quarter off, and too large for tin(II)."}, "notes": ["The parameters are for atoms at rest. Velocities are for the γ ray of 23.87 keV. The splitting has the sign of eQVzz, for the excited level's tabulated quadrupole moment Q of −132 mb (Stone, IAEA, INDC(NDS)-0833, 2021).", "The isomer shift is against CaSnO₃ or SnO₂, from the density at the nucleus by a straight line that is fitted to the measured shifts of 27 sites. How well it ranks similar crystals hasn't been tested.", "Spin–orbit coupling is left out, which can move the gradients at and beside Sn. In our tests it moved some heavy elements' by next to nothing, and Bi's in Bi₂Se₃ by over half.", "The remaining notes are on the crystal's structure and ground state.", "In our tests on compounds of Rh, Ir, Pd, Pt or Au with oxygen or a halogen, the gap in r²SCAN was typically 30 to 50% narrower than HSE06's, which may itself be too wide."], "structure": {"cell": {"a": 4.723, "b": 4.782, "c": 5.529, "alpha": 87.88, "beta": 69.9, "gamma": 64.75}, "sites": [["Pd", "1a", 0, 0, 0], ["Sn", "1g", 0, 0.5, 0.5], ["B", "2i", 0.4534, 0.8046, 0.2671], ["O", "2i", 0.2033, 0.0855, 0.2459], ["O", "2i", 0.2438, 0.2128, 0.736], ["O", "2i", 0.4099, 0.5434, 0.2913]], "relaxed_in": "r²SCAN", "starting_structure": "a calculated one from the Alexandria database"}, "values": {"sites": {"Sn": {"isomer_shift_mm_per_s": 0.06, "quadrupole_splitting_mm_per_s": 1.4, "Vzz_1e21_V_per_m2": -16.7, "asymmetry": 0.27, "Vzz_axis": "towards a neighbouring O"}}}, "ground_state": {"method": "r²SCAN", "program": "dft", "energy_above_hull_meV_per_atom": 86, "magnetic_order": "none"}, "notes_on_the_results": {"notes": ["By Löwdin's projections, Sn's valence shell holds 0.80 s and 1.37 p electrons, of which the p orbital along the axis of Vzz holds 0.47 electrons, and the two across it 0.45 each on average. These counts move charge from anions to cations, so they compare only between sites with like neighbours, and to about 0.03 electron. In our tests an imbalance of under 0.2 electron followed the gradient poorly. In a few test crystals an s electron was worth about +3.6 mm/s of shift, and a p electron −0.4."]}, "run_times": {"this_property": ["r²SCAN single point with electric field gradients (10 atoms, 384 k-points): 7 s on 16 vCPUs (AMD EPYC).", "r²SCAN single point (10 atoms, 384 k-points): 9 s on 16 vCPUs (AMD EPYC).", "Together these used 4.3 vCPU-minutes."]}}